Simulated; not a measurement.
{"fragment": "TiCl3", "formula": "TiCl3", "covered_by": "C*, 15 in the cell, or 10.7 a nm²", "face": "Al₃Ti(110)", "about": "Part of a network of reactions for the thermal atomic layer deposition of Al3Ti on itself. The slab was cut from the crystal at rev-vdW-DF2's lattice (a = 3.833, c = 8.610 Å), and is 8.1 Å thick, with its lowest 57% of atoms held and Al outermost. In rev-vdW-DF2 it had the lowest surface energy of 23 endings of 9 low-index faces that aren't polar, each in its smallest cell, at chemical potentials midway between those of the film's equilibria with its two neighbouring solids. In rev-vdW-DF2's tests of this slab with Cl, CO and an adatom, a finer k-mesh than the energies' moved an energy of adsorption by up to 0.03 eV (1.9%), a wider cell (where the site was the same) by 0.007 eV (0.5%), and more held layers by 0.07 eV (4.5%), where the percentages are of those energies' mean size.", "method": "Plane-wave PAW DFT in our DFT code. rev-vdW-DF2 made the structures and vibrations, from starts that learned potentials proposed, and r²SCAN+rVV10, optB88-vdW and RPBE are single points on those structures. optB88-vdW is close kin to rev-vdW-DF2, so their agreement shows little. RPBE has no dispersion, so it binds large fragments too weakly, to the slab and to each other. A star marks what is adsorbed. Energies are electronic, with no zero-point energy unless they say so. PET-MAD ran with D3 dispersion. The slab is Al66Ti18, with its lowest 48 atoms held, in a cell of 1.40 nm² by 25 Å, with a dipole correction. Its k-mesh is 2×2 shifted for structures and 3×3 shifted for energies, which are extrapolated from a Gaussian smearing of 0.2 eV. Each energy had a search for lower electronic states. rev-vdW-DF2's also tested for a magnet, and the other methods have spin only where it found one. In a bond or a structure the slab's atoms are marked (s) and the layer's (l), and z is from the slab's highest atom under the layer alone. Atoms count as bonded within 1.22 times the sum of their covalent radii plus 0.1 Å, and hollows of different stacking aren't told apart. Wavenumbers are with the slab held still, so by the reduced mass the stretch of a bond to one of its atoms is too low, by up to about half where that atom is much the lighter. The layer is held still too, so the stretch of a heavy atom's bond to one of its light atoms can be several times too low. The layer's copies are spectators, and whatever the equation names is added to them. Every structure has that same count, which stay whole on the slab but are arranged anew, and its energy is taken against the layer alone, as its own search arranged it, which needn't be the lowest way. What is added can squeeze the spectators into the rest of a small cell, which can cost more than on a wide face at this coverage. Only a metal atom that is added, bare or in a complex, may bond to spectators, and not if one of its ligands is their like. Any other bond to one counts as another species, and so as another step. Whether such a layer would form, or last at a process's temperature, isn't tested here.", "the_layer_alone_in_rev-vdW-DF2": {"copies_by_their_bonds": {"C to 4 Al and 1 Ti": 6, "C to 3 Al and 1 Ti": 4, "C to 4 Al and 2 Ti": 3, "C to 5 Al and 1 Ti": 2}, "copies_under_a_slab_atom": 9, "it_rebuilds_the_face": "It moves atoms of the slab by up to about 1.7 Å."}, "known_errors": ["Against 9 binding energies of H, O and small molecules on Ru, Rh and Ir, derived from measurements, the mean absolute error was 0.33 eV (29% of the mean size) in rev-vdW-DF2, 0.49 (43%) in r²SCAN+rVV10, 0.33 (29%) in optB88-vdW and 0.29 (25%) in RPBE. In rev-vdW-DF2, all of them were too strong. RPBE's error is mostly that of NH₃ and two alkanes, which it binds too weakly or not at all. In rev-vdW-DF2, 7 differences between them of over 0.2 eV (0.61 on average) were 25% off, and 100% had the right sign. So rev-vdW-DF2 missed our pass mark (0.2 eV and 25%, with differences under 50% off and 85% right in sign). Trends between faces are barely tested. No measured case had a halogen, a precursor or a large ligand, or was on Mo or a compound.", "In all 26 whole reactions that were checked against tabulated enthalpies (of metal halides, carbonyls and RuO₄), all four methods put the way from the gaseous precursor to the film too far uphill, by a mean 1.6 to 1.9 eV a molecule (47% to 57% of the mean size). Their spread doesn't show this error, and how it's shared among the steps is unknown.", "That check is of clean faces. Among spectators only two values were checked, water's binding among O on Ru and CO's barrier to burning among O on Rh (with 0.44 of a layer, against the measured 0.5), and the mean absolute error was 0.18 eV (20% of the mean size) in rev-vdW-DF2, 0.33 (37%) in r²SCAN+rVV10, 0.18 (21%) in optB88-vdW and 0.27 (30%) in RPBE. These are too few for a pass.", "A lower arrangement may exist. A fragment that is no step's reactant has seldom had such a start.", "Of 161 random states and tops on covered faces, a search twice as long from another seed found one lower by over 0.1 eV for 29 (18%), by 1.12 eV at most, and only a higher one for 25. It found one for 1 of the 2 that had none.", "In 14 random cases with no spin in the narrower cells, VASP's r²SCAN+rVV10 gave the saddles' heights over their two ends within 0.008 eV of this program's on average (1.0% of their mean size), and 0.04 eV at worst."], "search": "The learned potential PET-MAD relaxed 124 starts, and then 64 changes to the lowest. Some were set aside, as two spectators came within bonding distance (78 starts); it broke up (21 starts); one of the slab's atoms left its site (1 start). Another learned potential relaxed the lowest again. DFT relaxed 2 of the proposed structures.", "reaction": "TiCl3(g) → TiCl3*", "its_energy_eV": {"covered": {"rev-vdW-DF2": -4.42, "r²SCAN+rVV10": -4.61, "optB88-vdW": -4.43, "RPBE": -3.3, "range": "1.31 eV, 31% of their mean size (0.19 eV without RPBE)", "signs": "agree"}, "clean": {"rev-vdW-DF2": -2.64, "r²SCAN+rVV10": -2.69, "optB88-vdW": -2.62, "RPBE": -1.54}}, "rise_from_the_clean_face_eV": {"rev-vdW-DF2": -1.79, "r²SCAN+rVV10": -1.92, "optB88-vdW": -1.81, "RPBE": -1.76, "range": "0.16 eV, 9% of their mean size (0.13 eV without RPBE)", "signs": "agree"}, "in_rev-vdW-DF2": {"bonded": "Ti to 5 Al; Cl to 1 Al (×2); Ti to a spectator's C (×2)", "bonded_on_the_clean_face": "Ti to 4 Al and 1 Ti; Cl to 1 Al (×3)", "bonds_to_the_slab_Å": {"Ti1–Al(s)": [2.65, 2.76, 2.87, 2.98, 3.27], "Cl2–Al(s)": [2.21], "Cl4–Al(s)": [2.19]}, "own_bonds_Å": {"Ti1–Cl2": 2.7, "Ti1–Cl3": 2.29, "Ti1–Cl4": 2.95}, "bader_charge_e": "not given, as its basins were doubtful", "work_function_eV": {"the_layer_alone": 4.18, "with_it": 4.86}, "to_the_nearest_spectators_Å": ["Ti1–C(l) 2.00", "Ti1–C(l) 2.38", "Ti1–C(l) 3.03"], "structure_Å": "Ti1 0.00 0.00 0.55; Cl2 -1.30 2.00 1.82; Cl3 1.11 -0.24 2.53; Cl4 -2.19 -1.54 1.80; Al(s) 0.29 0.20 -2.19; Al(s) -2.90 -1.28 -0.25; Al(s) 2.45 -1.37 -0.44; Al(s) 0.01 -2.55 -0.17; Al(s) 1.10 2.34 -0.68; Al(s) -2.03 2.99 -0.02; C(l) 1.56 0.40 -0.63; C(l) -1.10 -1.09 -1.25; C(l) -0.90 2.06 -1.48"}, "doubts": ["Some of these results are doubtful; see the notes after them."], "notes_on_the_results": {"doubts": ["TiCl3*, with the layer, moves an atom of the slab by about 1.6 Å, so it doesn't simply lie on the face as that was cut.", "In TiCl3* one Ti–Cl bond is 2.95 Å, against another's 2.29, so that ligand has nearly left.", "TiCl3* on the clean face has a moment in r²SCAN+rVV10 that differs from rev-vdW-DF2's by over 2 μB, so that energy may include the slab's own magnetism."]}, "run_times": ["a search for a fragment's layers with the learned potential PET-MAD (108 atoms): 3,898 s on 16 vCPUs (AMD EPYC).", "anneals by molecular dynamics, and relaxations with a learned potential, and not DFT (99 atoms): 114 s on one shared H100.", "relaxations with a learned potential, and not DFT, 2 runs (99 to 103 atoms): 2 s each on one shared H100.", "rev-vdW-DF2 relaxation of a slab in our DFT code, 7 runs (99 to 103 atoms): 74 to 158 s each on 16 vCPUs (AMD EPYC).", "rev-vdW-DF2 single point on a slab in our DFT code, with a search for lower electronic states, 4 runs (99 to 103 atoms): 22 to 460 s each on 16 vCPUs (AMD EPYC, Intel Xeon).", "a search for a fragment's poses with the learned potential PET-MAD (88 atoms): 378 s on 16 vCPUs (Intel Xeon).", "a search for a fragment's poses among spectators with the learned potential PET-MAD (103 atoms): 1,012 s on 16 vCPUs (AMD EPYC).", "r²SCAN+rVV10 single point on a slab in our DFT code, with a search for lower electronic states, 2 runs (99 to 103 atoms): 175 to 268 s each on 16 vCPUs (Intel Xeon).", "optB88-vdW single point on a slab in our DFT code, with a search for lower electronic states, 2 runs (99 to 103 atoms): 38 to 169 s each on 16 vCPUs (AMD EPYC, Intel Xeon).", "RPBE single point on a slab in our DFT code, with a search for lower electronic states, 2 runs (99 to 103 atoms): 34 to 88 s each on 16 vCPUs (AMD EPYC, Intel Xeon).", "rev-vdW-DF2 force constants of an adsorbate by finite differences in our DFT code (103 atoms): 702 s on 16 vCPUs (Intel Xeon)."]}